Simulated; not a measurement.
{"formula": "Bi2CrS4", "space_group": "C2/m", "property": "relaxed structure and formation energy", "method": {"name": "r²SCAN", "program": "dft", "known_error": "On magnetic metals in our tests, it missed measured formation enthalpies by 0.08 eV per atom and volumes by 2% on average. Its competing phases and elements may have used any of our builds. Put on one zero, their energies agreed within 0.13 meV per atom in nine of ten, but about one magnetic run in fifty ended in another state."}, "notes": ["A learned potential took the relaxation's first steps, and DFT finished it. No distortion of lower symmetry was looked for, except any that an order of spins or orbitals brings, so the crystal may be unstable against one.", "The hull is built from a list of measured and predicted phases of these elements, in the same method. Most of those were relaxed by a learned potential and then loosely by DFT, which in a few left the potential's cell as it was.", "In our tests the cohesive energies of 22 transition metals missed by 0.4 eV per atom on average, and a compound carries its elements' errors in proportion.", "Without spin–orbit coupling, which lowers free atoms of Tl, Pb, Bi and Po, the cohesive energy is too high.", "A label such as Bi1 counts that element's sites, in the structure's order.", "Our list of phases has no other structure of this formula, so none was compared.", "r²SCAN can give a metal moments that are too large, or that the real one lacks, and can choose the wrong order."], "caution": "Some of these results are doubtful; see the notes after them.", "structure": {"cell": {"a": 12.536, "b": 3.94, "c": 14.708, "beta": 115.11}, "sites": [["Bi", "4i", 0.2174, 0, 0.3697], ["Bi", "4i", 0.3484, 0, 0.1384], ["Cr", "2a", 0, 0, 0], ["Cr", "2c", 0, 0, 0.5], ["S", "4i", 0.0097, 0, 0.1672], ["S", "4i", 0.159, 0, 0.6708], ["S", "4i", 0.3459, 0, 0.959], ["S", "4i", 0.3983, 0, 0.5506]], "relaxed_in": "r²SCAN", "before_relaxation": {"source": "a calculated one from the Open Quantum Materials Database", "space_group": "C2/m", "cell": {"a": 12.524, "b": 3.918, "c": 14.653, "beta": 114.95}, "sites": [["Bi", "4i", 0.2147, 0, 0.3679], ["Bi", "4i", 0.3462, 0, 0.1407], ["Cr", "2a", 0, 0, 0], ["Cr", "2c", 0, 0, 0.5], ["S", "4i", 0.0094, 0, 0.1674], ["S", "4i", 0.1578, 0, 0.6711], ["S", "4i", 0.35, 0, 0.96], ["S", "4i", 0.4015, 0, 0.5502]]}}, "values": {"formation_energy_eV_per_atom": -0.548, "energy_above_hull_meV_per_atom": 84, "cohesive_energy_eV_per_atom": 3.39, "band_gap_eV": 0.0, "states_at_fermi_level_per_eV_per_atom": 0.08, "unenhanced_sommerfeld_coefficient_mJ_per_K2_per_mol_of_atoms": 0.18, "density_g_per_cm3": 6.04, "volume_Å3_per_atom": 23.49, "magnetic_order": "ferromagnetic", "kind_of_order_is_decided_in_this_method": false, "net_moment_μB_per_formula_unit": 4.0, "formation_energy_with_spin_orbit_eV_per_atom": -0.469, "band_gap_with_spin_orbit_eV": 0.0, "states_at_fermi_level_with_spin_orbit_per_eV_per_atom": 0.17, "dimensions_of_bonding": 3, "is_polar": false, "nearest_neighbours_Å": {"Cr–S": 2.41, "Bi–S": 2.63}, "neighbours": {"Bi1": "6 S at 2.66 to 3.01 Å [BiS₆ octahedron, uneven bonds, angles 83 to 97°]", "Bi2": "5 S (1 at 2.63, 2 at 2.72 and 2 at 2.98 Å) [2 more S at 3.46 Å]", "Cr1 and Cr2": "6 S at 2.41 to 2.64 Å [CrS₆ octahedron, angles 82 to 98°]", "S1": "1 Cr at 2.41 Å and 3 Bi (2 at 2.72 and 1 at 3.01 Å)", "S2": "1 Cr at 2.46 Å and 2 Bi at 2.72 Å", "S3": "3 Bi (1 at 2.63 and 2 at 2.98 Å) and 2 Cr at 2.64 Å", "S4": "2 Cr at 2.62 Å and 3 Bi (1 at 2.66 and 2 at 2.97 Å)"}, "shortest_distances_of_other_pairs_Å": {"Bi–Cr": 3.79, "Bi–Bi": 3.94, "Cr–Cr": 3.94}, "lowest_mixture_of_other_formulas": [{"formula": "Bi2S3", "space_group": "Pnma", "share_of_atoms": 0.357, "formation_energy_eV_per_atom": -0.427, "structure_is_from": "the Materials Project"}, {"formula": "BiCrS3", "space_group": "Pnma", "share_of_atoms": 0.357, "formation_energy_eV_per_atom": -0.737, "structure_is_by_analogy": true}, {"formula": "BiCrS2", "space_group": "R-3m", "share_of_atoms": 0.286, "formation_energy_eV_per_atom": -0.757, "structure_is_from": "OQMD"}], "energy_above_that_mixture_meV_per_atom": 84}, "notes_on_the_results": {"notes": ["The values with spin–orbit coupling rest on a further run, with no atom moved and the spins started along c. All the others leave it out. In our tests on four compounds of Pb, formation energies lay 0.12 eV per atom below measured enthalpies on average without the coupling, and 0.03 below with it. The coupling's change in the states at the Fermi level is only rough, above all near a band's edge, since its tetrahedra aren't corrected for the bands' curvature.", "The states at the Fermi level are averaged over about 0.1 eV. Its bands overlap so little that this average may be what gives it most of them, so they and the Sommerfeld coefficient are only rough.", "Through its 6 S, Bi1 shares edges with 4 Bi and 3 Cr, and corners with 2 Bi (Bi–S–Bi 115°) and 3 Cr. Through its 5 S, Bi2 shares edges with 4 Bi and 3 Cr, and corners with 2 Bi (Bi–S–Bi 115°) and 2 Cr. Through its 6 S, Cr1 shares edges with 6 Bi and 2 Cr, and corners with 6 Bi. Through its 6 S, Cr2 shares edges with 6 Bi and 2 Cr, and corners with 4 Bi.", "The formation energy is relative to rhombohedral Bi, antiferromagnetic bcc Cr and orthorhombic S₈.", "The magnetic order is undecided, since the lowest states are too close to rank with confidence.", "It has no gap, as the valence and conduction bands overlap, by at least 0.16 eV.", "With spin–orbit coupling it has no gap, as the valence and conduction bands, of both spins together, overlap by at least 0.23 eV. Without it there is none, as they overlap by at least 0.16 eV. The two overlaps come from different k-points, so a change in them needn't all be the coupling's.", "Its bands, in r²SCAN, touch or overlap only slightly, and that functional can close a real gap."]}, "run_times": {"relaxation_and_ground_state": ["The learned potential PET-OMat, first guess at the structure, which DFT may not use (14 atoms): 8 s on 4 vCPUs (Intel Xeon).", "r²SCAN single point (14 atoms, 36 k-points, spin-polarised): 15 s on 4 vCPUs (AMD EPYC).", "r²SCAN single point, 17 runs (spin-polarised, light settings): from 12 s (14 atoms, 180 k-points) to 75 s (56 atoms, 50 k-points) on 16 vCPUs (AMD EPYC), summing to 8.3 min.", "r²SCAN relaxation, 4 runs (spin-polarised): from 25 s (14 atoms, 320 k-points, 2 steps) to 95 s (28 atoms, 160 k-points, 4 steps) on 16 vCPUs (AMD EPYC), summing to 3.4 min.", "r²SCAN single point with band energies, 4 runs (14 atoms, 320 k-points, spin-polarised): from 24 s (bands at 10 k-points) to 55 s (bands at 232 k-points) on 16 vCPUs (AMD EPYC), summing to 2.2 min.", "r²SCAN single point with density of states (14 atoms, 100 k-points, 800-point k-mesh for the density of states, spin-polarised): 30 s on 16 vCPUs (AMD EPYC).", "r²SCAN+SOC single point with density of states (14 atoms, 100 k-points, 800-point k-mesh for the density of states): 1.8 min on 16 vCPUs (AMD EPYC).", "r²SCAN+SOC single point with band energies (14 atoms, 100 k-points, bands at 17 k-points): 27 s on 16 vCPUs (AMD EPYC).", "Together these used 4.4 vCPU-hours."]}}